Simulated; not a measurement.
{"formula": "NbCuAuZn", "space_group": "P4mm", "property": "electric field gradients and quadrupole couplings", "method": {"name": "r²SCAN", "program": "dft", "known_error": "These runs use's own PAW data, which differ from the ground state's."}, "notes": ["The gradients are for atoms at rest. Vzz is the tensor's principal value of largest size. A coupling is the size of eQVzz/h, for the isotope's tabulated quadrupole moment Q (Stone, IAEA, INDC(NDS)-0833, 2021).", "Spin–orbit coupling is left out, which can move the gradients at and beside Au. In our tests it moved some heavy elements' by next to nothing, and Bi's in Bi₂Se₃ by over half."], "caution": "Some of these results are doubtful; see the notes after them.", "structure": {"cell": {"a": 2.862, "c": 7.344}, "sites": [["Nb", "1a", 0, 0, 0], ["Cu", "1b", 0.5, 0.5, 0.249], ["Au", "1b", 0.5, 0.5, 0.7097], ["Zn", "1a", 0, 0, 0.451]], "relaxed_in": "r²SCAN", "starting_structure": "a calculated one from the Alexandria database"}, "values": {"sites": {"Nb": {"Vzz_1e21_V_per_m2": 2.08, "asymmetry": 0.0, "isotope": "93Nb", "quadrupole_coupling_size_MHz": 16.1, "highest_NQR_line_MHz": 2.68}, "Cu": {"Vzz_1e21_V_per_m2": 0.33, "asymmetry": 0.0, "isotope": "63Cu", "quadrupole_coupling_size_MHz": 1.77, "highest_NQR_line_MHz": 0.886}, "Au": {"Vzz_1e21_V_per_m2": -7.07, "asymmetry": 0.0, "Vzz_axis": "along c", "isotope": "197Au", "quadrupole_coupling_size_MHz": 93.6, "highest_NQR_line_MHz": 46.8}, "Zn": {"Vzz_1e21_V_per_m2": -0.88, "asymmetry": 0.0, "isotope": "67Zn", "quadrupole_coupling_size_MHz": 2.59, "highest_NQR_line_MHz": 0.777}}}, "ground_state": {"method": "r²SCAN", "program": "dft", "energy_above_hull_meV_per_atom": 67, "magnetic_order": "none"}, "notes_on_the_results": {"notes": ["By Löwdin's projections in the DFT code, Au's d orbitals hold 9.66 electrons, and dxy + dx²−y² − (dxz + dyz)/2 − dz² is +0.02, with z along the axis of Vzz. These counts move charge from anions to cations, so they compare only between sites with like neighbours, and to about 0.03 electron. A positive imbalance makes Vzz more positive, but uneven p orbitals, which aren't counted, often outweigh it.", "The gradient at Au is less sure than the known error says. Those of linear gold(I) were 11 to 38% too small, and those of square-planar gold(III) up to 1.9 mm/s off, most of all where the measured one is near zero.", "At Nb, Cu and Zn, a coarser mesh of k-points may change the gradient by up to a quarter, or by 0.04 × 10²¹ V/m² where it is small."]}, "run_times": {"this_property": ["r²SCAN single point with electric field gradients (4 atoms, 16,820 k-points): 3.6 min on 4 vCPUs (Intel Xeon).", "r²SCAN single point with electric field gradients on a coarser k-mesh as a check (4 atoms, 6,272 k-points): 59 s on 4 vCPUs (Intel Xeon).", "r²SCAN single point (4 atoms, 3,468 k-points): 40 s on 4 vCPUs (AMD EPYC).", "Together these used 21 vCPU-minutes."]}}